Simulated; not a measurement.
{"formula": "Gd3FeGaS7", "space_group": "P6_3", "property": "Mössbauer parameters", "of": {"nucleus": "155Gd"}, "method": {"name": "r²SCAN", "program": "dft", "known_error": "In our tests its isomer shifts missed 17 measured ones by 0.02 mm/s on average, of a range of 0.7."}, "notes": ["The parameters are for atoms at rest. Velocities are for the γ ray of 86.5 keV. The coupling is eQVzz, for the ground level's tabulated quadrupole moment Q of +1270 mb (Stone, IAEA, INDC(NDS)-0833, 2021).", "The isomer shift is against a source in SmPd₃, from the density at the nucleus by a straight line that is fitted to the measured shifts of 17 sites. Thirteen of those sites are in closely related silicides, and none is in an oxide. In our tests on three metals, Vzz was 0.4 to 1.6 times the measured one.", "Spin–orbit coupling is left out, which can move the gradients at and beside Gd. In our tests it moved some heavy elements' by next to nothing, and Bi's in Bi₂Se₃ by over half.", "The gradients are those of the magnetic state, whose order, uneven filling of the orbitals or slight distortion can give a site a gradient or an asymmetry that the structure's symmetry forbids.", "A range runs over a site's atoms, which the magnetic state makes differ.", "The remaining notes are on the crystal's structure and ground state.", "r²SCAN can choose the wrong magnetic order, or give one to a crystal that really has none."], "caution": "The crystal's structure or ground state is in some doubt; see the notes after the results.", "structure": {"cell": {"a": 9.711, "c": 6.155}, "sites": [["Gd", "6c", 0.1538, 0.3769, 0], ["Fe", "2a", 0, 0, 0.3243], ["Ga", "2b", "1/3", "2/3", 0.4243], ["S", "2b", "1/3", "2/3", 0.7889], ["S", "6c", 0.09, 0.5691, 0.2696], ["S", "6c", 0.1006, 0.2358, 0.5834]], "relaxed_in": "r²SCAN", "starting_structure": "a measured one from the Crystallography Open Database"}, "values": {"sites": {"Gd": {"isomer_shift_mm_per_s": 0.58, "quadrupole_coupling_mm_per_s": {"from": -5.25, "to": -4.73}, "Vzz_1e21_V_per_m2": {"from": -11.9, "to": -10.7}, "asymmetry": {"from": 0.31, "to": 0.62}}}}, "ground_state": {"method": "r²SCAN", "program": "dft", "energy_above_hull_meV_per_atom": 8, "magnetic_order": "ferrimagnetic"}, "notes_on_the_results": {"notes": ["No hyperfine field is given, since in our tests at Eu and Gd its contact part was 3 to 8 times the whole measured field.", "The remaining notes are on the crystal's structure and ground state.", "In its magnetic order, a distortion strains the crystal by up to 0.4% and shifts atoms by up to 0.03 Å, which is averaged out in the structure that is given.", "Without a U, the gap in r²SCAN of a compound with moments on an open d shell can be several times too narrow."]}, "run_times": {"this_property": ["r²SCAN single point with electric field gradients, 2 runs (24 atoms, 96 k-points, spin-polarised): 5.3 to 8.9 min each on 16 vCPUs (AMD EPYC)."]}}